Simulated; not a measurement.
{"formula": "RbBH4", "space_group": "F-43m", "property": "the elastic constants, and the bulk, shear and Young's moduli", "method": {"name": "small strains, starting from the crystal as relaxed in BLYP", "program": "our DFT code", "run_in": "BLYP", "as_run": ["Our DFT code strained the relaxed crystal, in BLYP."], "in_general": "The cell is strained slightly along each independent direction, its atoms are relaxed, and the elastic constants are read from the stresses, in the ground state's own method and magnetic order. The moduli are Hill's means for a dense polycrystal at 0 K. They say how a perfect crystal gives at first, and nothing of when it yields or breaks. Our DFT code, VASP or ABINIT gives the forces and stresses, and our own scripts fit the constants to them. Outside our DFT code they also relax the atoms, and they correct VASP's stress for its cutoff.", "caveats": ["At room temperature it is cubic, with its BH₄ ions oriented at random. This is an ordered cubic model, in which they all have the same orientation."]}, "notes": ["Our DFT code strained the relaxed crystal, in BLYP."], "values": {"bulk_modulus_in_GPa": 11, "shear_modulus_in_GPa": 6, "Young's_modulus_in_GPa": 16}, "structure": {"cell": {"a": 7.166}, "sites": [["Rb", "4a", 0, 0, 0], ["B", "4b", 0.5, 0.5, 0.5], ["H", "16e", 0.4012, 0.4012, 0.4012]], "relaxed_in": "BLYP", "starting_structure": "a calculated one from the Materials Project"}, "notes_on_the_results": {"notes": ["Elastic constants in GPa (atoms relaxed under strains of about 1%): C₁₁ = 21.9, C₁₂ = 4.8, C₄₄ = 5.1.", "A polycrystal, by Hill's mean: bulk modulus 10.5 GPa, shear modulus 6.3 GPa, Young's modulus 15.7 GPa, Poisson's ratio 0.25."]}, "run_times": {"this_calculation": ["Our DFT code, BLYP relaxation in a fixed cell for the elastic constants, 2 runs (6 atoms, 6×6×6 k-mesh, 3 steps): 14 to 15 s each on 4 vCPUs (Intel Xeon)."]}}